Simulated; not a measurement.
{"formula": "Ba2Ni2ClF7", "space_group": "P2_1/m", "property": "phonon spectrum", "method": {"name": "harmonic phonons by finite displacements in r²SCAN+U", "program": "The DFT code for the forces and phonopy 4.13 for the interpolation, with our own scripts for the force constants and sums", "known_error": "In our tests of r²SCAN on magnetic insulators, mostly with a U, the highest optical frequency at Γ, without any longitudinal shift, was typically 1% from the measured one and at worst 35% (17 crystals), and the entropy, which lacks the spins' part, up to 22% too low (4)."}, "notes": ["The force constants are from frozen waves at 8 distinct wavevectors, on a superlattice that is at least 11 Å across.", "The LO–TO splitting is from Born charges and ε∞ found by perturbation theory with PBEsol+U, on the crystal as relaxed in PBEsol+U, with a U of 6.2 eV on Ni, so the longitudinal modes and the highest frequency are less sure than the rest.", "The optical frequencies at Γ are without the shift of the longitudinal modes.", "The sums over the modes are given whether or not the crystal survives to each temperature, and leave out anharmonicity, thermal expansion and the spins' part.", "The forces are those of its calculated ferrimagnetic order at 0 K.", "An instability between the calculated wavevectors could be missed, as could a weak one to a uniform strain.", "The Debye temperature is that of a Debye spectrum with the same mean frequency, and can lie far from the usual one, which rests on the sound waves.", "The dispersion's lines are in the reciprocal axes of the conventional cell, and run from Γ up to the wave that doubles the primitive cell. A point with * is interpolated, which is least sure for the lowest branches, and can make a real mode imaginary. At ζ = 0 the longitudinal modes have their shift for that direction.", "Wavevectors q are in the reciprocal axes of the conventional cell.", "The remaining notes are on the crystal's structure and ground state.", "In our tests on five chlorides and bromides, the gap in r²SCAN with a U was up to 1.5 eV too narrow. We have tested no fluoride, whose gap may be several eV too narrow.", "r²SCAN+U can choose the wrong magnetic order, or give one to a crystal that really has none."], "values": {"has_imaginary_modes": false, "highest_frequency_cm-1": 523, "optical_frequencies_at_gamma_cm-1": [51, 53, 62, 66, 76, 84, 86, 88, 92, 98, 102, 111, 120, 128, 131, 131, 136, 137, 140, 140, 146, 151, 153, 162, 167, 184, 186, 188, 192, 192, 194, 196, 211, 214, 216, 222, 224, 228, 234, 239, 241, 244, 244, 251, 259, 260, 261, 265, 270, 274, 275, 296, 297, 314, 329, 329, 339, 377, 382, 385, 388, 417, 425, 441, 445, 446, 463, 508, 513], "highest_longitudinal_frequency_at_gamma_cm-1": 522, "frequencies_at_zone_boundary_cm-1": {"q = (1/2, 0, 0)": [39, 44, 50, 56, 57, 64, 65, 75, 87, 88, 89, 90, 98, 107, 112, 118, 127, 131, 132, 134, 135, 140, 140, 142, 152, 152, 169, 169, 181, 185, 187, 190, 194, 195, 195, 216, 219, 220, 222, 229, 230, 231, 239, 240, 242, 243, 247, 262, 262, 265, 266, 272, 274, 276, 283, 321, 321, 335, 341, 342, 372, 377, 383, 395, 423, 436, 444, 448, 452, 463, 513, 522], "q = (0, 0, 1/2)": [39, 44, 47, 48, 56, 60, 72, 78, 87, 89, 92, 93, 96, 103, 106, 108, 127, 130, 132, 135, 136, 143, 145, 146, 151, 160, 164, 170, 183, 184, 184, 188, 194, 194, 208, 208, 220, 220, 223, 224, 233, 234, 237, 238, 244, 252, 253, 254, 263, 263, 269, 273, 276, 294, 304, 308, 312, 329, 335, 339, 379, 381, 385, 409, 423, 426, 436, 444, 446, 483, 504, 521], "q = (1/2, 0, 1/2)": [51, 53, 61, 63, 66, 67, 68, 74, 78, 91, 92, 92, 94, 107, 110, 114, 115, 126, 130, 133, 139, 142, 143, 150, 152, 162, 166, 170, 173, 175, 185, 192, 194, 200, 206, 215, 216, 221, 224, 228, 228, 232, 233, 235, 245, 250, 251, 261, 263, 263, 263, 269, 278, 280, 293, 318, 319, 335, 336, 340, 374, 377, 385, 391, 423, 432, 445, 447, 447, 481, 509, 523], "q = (0, 1/2, 1/2)": [61, 61, 65, 65, 79, 79, 85, 85, 97, 97, 104, 104, 112, 112, 118, 118, 122, 122, 132, 132, 140, 140, 146, 146, 158, 158, 167, 167, 179, 179, 188, 188, 195, 195, 197, 197, 217, 217, 223, 223, 237, 237, 238, 238, 246, 246, 262, 262, 262, 262, 265, 265, 280, 280, 292, 292, 315, 315, 371, 371, 381, 381, 394, 394, 407, 407, 430, 430, 486, 486, 507, 507], "q = (0, 1/2, 0)": [62, 62, 70, 70, 75, 75, 81, 81, 95, 95, 104, 104, 109, 109, 119, 119, 124, 124, 130, 130, 139, 139, 146, 146, 157, 157, 173, 173, 174, 174, 186, 186, 193, 193, 203, 203, 213, 213, 218, 218, 235, 235, 238, 238, 249, 249, 260, 260, 266, 266, 273, 273, 277, 277, 293, 293, 314, 314, 367, 367, 384, 384, 397, 397, 408, 408, 427, 427, 494, 494, 498, 498], "q = (1/2, 1/2, 1/2)": [65, 65, 67, 67, 80, 80, 87, 87, 101, 101, 106, 106, 112, 112, 116, 116, 125, 125, 132, 132, 138, 138, 143, 143, 158, 158, 167, 167, 174, 174, 189, 189, 194, 194, 199, 199, 220, 220, 230, 230, 234, 234, 241, 241, 253, 253, 253, 253, 259, 259, 263, 263, 284, 284, 286, 286, 312, 312, 362, 362, 387, 387, 402, 402, 409, 409, 429, 429, 482, 482, 505, 505], "q = (1/2, 1/2, 0)": [65, 65, 70, 70, 74, 74, 82, 82, 93, 93, 98, 98, 111, 111, 124, 124, 128, 128, 132, 132, 134, 134, 148, 148, 158, 158, 170, 170, 175, 175, 185, 185, 193, 193, 204, 204, 217, 217, 224, 224, 234, 234, 244, 244, 246, 246, 258, 258, 263, 263, 267, 267, 274, 274, 293, 293, 315, 315, 369, 369, 377, 377, 404, 404, 413, 413, 427, 427, 489, 489, 494, 494]}, "dispersion_cm-1": {"(ζ, 0, 0)": {"ζ = 0": [0, 0, 0, 51, 53, 62, 68, 76, 84, 86, 88, 95, 98, 111, 120, 127, 128, 131, 134, 136, 137, 140, 144, 146, 151, 153, 162, 168, 184, 186, 189, 192, 194, 195, 196, 211, 214, 218, 222, 226, 228, 234, 241, 244, 244, 245, 251, 259, 261, 262, 265, 271, 274, 275, 296, 308, 329, 329, 335, 339, 377, 382, 385, 392, 425, 441, 442, 445, 446, 463, 513, 522], "ζ = 1/4*": [23, 27, 50, 53, 55, 57, 67, 71, 81, 86, 91, 93, 99, 111, 118, 125, 126, 131, 133, 134, 136, 141, 143, 145, 151, 152, 166, 168, 183, 186, 189, 191, 193, 194, 197, 212, 218, 218, 224, 226, 232, 232, 238, 241, 242, 246, 250, 259, 260, 264, 268, 270, 275, 276, 289, 314, 326, 332, 339, 339, 377, 378, 383, 394, 424, 437, 445, 447, 449, 463, 513, 522], "ζ = 1/2": [39, 44, 50, 56, 57, 64, 65, 75, 87, 88, 89, 90, 98, 107, 112, 118, 127, 131, 132, 134, 135, 140, 140, 142, 152, 152, 169, 169, 181, 185, 187, 190, 194, 195, 195, 216, 219, 220, 222, 229, 230, 231, 239, 240, 242, 243, 247, 262, 262, 265, 266, 272, 274, 276, 283, 321, 321, 335, 341, 342, 372, 377, 383, 395, 423, 436, 444, 448, 452, 463, 513, 522]}, "(0, ζ, 0)": {"ζ = 0": [0, 0, 0, 53, 57, 62, 66, 76, 84, 88, 88, 92, 98, 102, 111, 120, 128, 131, 131, 136, 137, 139, 146, 150, 153, 162, 167, 168, 185, 186, 188, 192, 192, 194, 196, 211, 216, 218, 222, 224, 228, 237, 239, 241, 244, 251, 253, 261, 261, 265, 270, 274, 275, 279, 296, 297, 314, 329, 339, 347, 377, 382, 385, 388, 417, 425, 441, 445, 463, 495, 508, 513], "ζ = 1/4*": [36, 41, 65, 66, 69, 76, 81, 81, 84, 85, 89, 94, 98, 111, 113, 119, 121, 124, 128, 134, 134, 144, 144, 154, 162, 166, 166, 169, 182, 186, 187, 190, 192, 193, 195, 203, 211, 218, 220, 221, 227, 229, 246, 246, 246, 250, 258, 261, 262, 266, 271, 271, 277, 280, 291, 295, 314, 322, 353, 360, 374, 380, 392, 394, 412, 422, 431, 439, 475, 496, 503, 508], "ζ = 1/2": [62, 62, 70, 70, 75, 75, 81, 81, 95, 95, 104, 104, 109, 109, 119, 119, 124, 124, 130, 130, 139, 139, 146, 146, 157, 157, 173, 173, 174, 174, 186, 186, 193, 193, 203, 203, 213, 213, 218, 218, 235, 235, 238, 238, 249, 249, 260, 260, 266, 266, 273, 273, 277, 277, 293, 293, 314, 314, 367, 367, 384, 384, 397, 397, 408, 408, 427, 427, 494, 494, 498, 498]}, "(0, 0, ζ)": {"ζ = 0": [0, 0, 0, 51, 53, 62, 67, 76, 84, 86, 88, 94, 98, 111, 111, 120, 128, 131, 134, 136, 137, 140, 140, 146, 151, 153, 162, 167, 184, 186, 190, 192, 194, 196, 202, 211, 214, 218, 222, 228, 234, 237, 241, 244, 244, 246, 251, 259, 261, 265, 269, 274, 275, 294, 296, 311, 319, 329, 329, 339, 377, 382, 385, 411, 421, 425, 441, 445, 446, 477, 510, 513], "ζ = 1/4*": [22, 28, 47, 48, 55, 56, 72, 75, 79, 85, 86, 97, 101, 105, 114, 116, 127, 131, 132, 134, 138, 141, 146, 147, 147, 151, 163, 175, 182, 185, 187, 190, 193, 194, 209, 210, 216, 218, 221, 225, 234, 235, 239, 243, 243, 250, 252, 256, 262, 264, 269, 274, 275, 294, 299, 310, 315, 329, 333, 339, 378, 382, 385, 411, 420, 427, 438, 444, 446, 480, 506, 518], "ζ = 1/2": [39, 44, 47, 48, 56, 60, 72, 78, 87, 89, 92, 93, 96, 103, 106, 108, 127, 130, 132, 135, 136, 143, 145, 146, 151, 160, 164, 170, 183, 184, 184, 188, 194, 194, 208, 208, 220, 220, 223, 224, 233, 234, 237, 238, 244, 252, 253, 254, 263, 263, 269, 273, 276, 294, 304, 308, 312, 329, 335, 339, 379, 381, 385, 409, 423, 426, 436, 444, 446, 483, 504, 521]}}, "density_of_states": {"bin_width_cm-1": 40, "percent_of_modes": [1, 9, 13, 12, 13, 12, 14, 6, 3, 6, 5, 2, 4, 0]}, "mean_frequency_cm-1": 225, "mean_frequency_by_element_cm-1": {"Ba": 99, "Ni": 229, "Cl": 169, "F": 269}, "debye_temperature_of_the_mean_frequency_K": 432, "widest_gap_cm-1": 0, "zero_point_energy_meV_per_atom": 41.9, "vibrational_free_energy_meV_per_atom": {"50 K": 42, "100 K": 39, "200 K": 24, "298 K": -1, "600 K": -118, "1000 K": -331}, "vibrational_entropy_J_per_K_mol_atoms": {"50 K": 2.6, "100 K": 8.6, "200 K": 19.9, "298 K": 28.3, "600 K": 44.7, "1000 K": 57.2}, "isochoric_heat_capacity_J_per_K_mol_atoms": {"50 K": 5.3, "100 K": 12.5, "200 K": 19.7, "298 K": 22.2, "600 K": 24.2, "1000 K": 24.7}, "isochoric_specific_heat_at_298_K_J_per_g_K": 0.475, "mean_on_site_force_constant_N_per_m": {"Ba": 97, "Ni": 226, "Cl": 65, "F": 96}, "rms_displacement_along_one_axis_at_298_K_Å": {"Ba": 0.094, "Ni": 0.083, "Cl": 0.106, "F": 0.116}, "rms_displacement_along_one_axis_at_0_K_Å": {"Ba": 0.038, "Ni": 0.041, "Cl": 0.056, "F": 0.065}, "rms_displacement_by_axis_at_298_K_Å": {"Ba": {"a": 0.104, "b": 0.089, "c": 0.088}, "Ni": {"a": 0.084, "b": 0.079, "c": 0.084}, "Cl": {"a": 0.116, "b": 0.105, "c": 0.095}, "F": {"a": 0.121, "b": 0.116, "c": 0.109}}}, "structure": {"cell": {"a": 7.619, "b": 5.788, "c": 8.814, "beta": 106.7}, "sites": [["Ba", "2e", 0.169, 0.25, 0.4113], ["Ba", "2e", 0.2065, 0.25, 0.9284], ["Ni", "2e", 0.6737, 0.25, 0.2665], ["Ni", "2e", 0.685, 0.25, 0.826], ["Cl", "2e", 0.6213, 0.25, 0.5321], ["F", "2e", 0.7464, 0.25, 0.0644], ["F", "4f", 0.127, 0.5094, 0.1579], ["F", "4f", 0.1398, 0.5037, 0.6558], ["F", "4f", 0.4938, 0.4978, 0.1738]], "relaxed_in": "r²SCAN+U (U = 2.4 eV on Ni)", "starting_structure": "a measured one from the Crystallography Open Database"}, "ground_state": {"method": "r²SCAN+U", "program": "dft", "energy_above_hull_meV_per_atom": 0, "magnetic_order": "ferrimagnetic"}, "notes_on_the_results": {"notes": ["The zone's boundary is listed only where a wave doubles the cell. The softest mode there has 70% of its kinetic energy on Ba, 17% on F and 10% on Ni, and moves the atoms mostly along c. Ba moves furthest.", "The spectrum has no gap wider than 6 cm⁻¹.", "The remaining notes are on the crystal's structure and ground state.", "Its opposed Ni moments are equal, as in an antiferromagnet, and it counts as ferrimagnetic only because no symmetry relates their sites."]}, "run_times": {"this_property": ["r²SCAN+U single point, 178 runs (spin-polarised): from 15 s (24 atoms, 32 k-points) to 64 s (48 atoms, 16 k-points) on 16 vCPUs, summing to 1.9 h.", "PBEsol+U single point (24 atoms, 24 k-points, spin-polarised): 23 s on 4 vCPUs (AMD EPYC).", "PBEsol+U single point (24 atoms, 120 k-points, spin-polarised): 23 s on 16 vCPUs (AMD EPYC).", "PBEsol+U relaxation (24 atoms, 24 k-points, spin-polarised, 5 steps): 17 s on 16 vCPUs (AMD EPYC).", "PBEsol+U single point with band energies, 2 runs (24 atoms, 120 k-points, spin-polarised): 39 s (bands at 40 k-points) and 46 s (bands at 85 k-points) on 16 vCPUs (AMD EPYC).", "PBEsol+U DFPT permittivity and Born charges with their ground state (24 atoms, 24 k-points, further k-points of its own for the field's response, spin-polarised): 73 s on 16 vCPUs (AMD EPYC).", "phonopy, phonon spectrum and thermal properties from given force constants (24 atoms): 6 s on 4 vCPUs (AMD EPYC).", "phonopy, phonon density of states from given force constants (24 atoms): 3 s on 4 vCPUs (AMD EPYC).", "phonopy, phonon dispersion from given force constants (24 atoms): 2 s on 4 vCPUs (AMD EPYC).", "Together these used 32 vCPU-hours."]}}